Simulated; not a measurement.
{"material": "amorphous SiO₂/largely crystalline HfO₂ with an oxide layer of 50% Gd and 50% Tm", "family": "dipole layers between amorphous silica and largely crystalline hafnia", "design": {"dopant": "Tm", "codopant": "Gd", "share": 50}, "added_cations_1e14_per_cm2": {"Gd": 3.63, "Tm": 3.63}, "method": "Learned potentials made this structure. NEP89 quenched the two films, and PET-MAD relaxed them, and then, with every mass set to 25 u, melted the middle of the stack at 5000 K, held it at 3200 K for 4.5 ps, cooled it to 1400 K in 9 ps and then to 100 K, and relaxed it. r²SCAN in VASP at 420 eV (PAW, Γ point, dipole correction) then relaxed it for up to 12 steps, towards 0.12 eV/Å. Atoms tagged 0 stayed where the potentials put them, and those tagged 2 moved as one body. A threshold shift is the vacuum step of a blank, which is the same stack with a layer of HfO₂, less this stack's. The learned potential is poor for open 4f shells, so it melted Y in place of Gd, and only the DFT relaxation tells the two apart. There Gd is trivalent, with its 4f electrons held in the core, so their levels are left out of the gap. The learned potential is poor for open 4f shells, so it melted Lu in place of Tm, and only the DFT relaxation tells the two apart. There Tm is trivalent, with its 4f electrons held in the core, so their levels are left out of the gap. Our DFT code has no PAW file of Eu, Gd or Yb with 4f in the core, so VASP calculated these cells. The undoped ones are our DFT code's.", "check_against_measurements": "This method missed its check: for six elements, differences between mean shifts were 0.32 V off, where 0.25 was allowed and predicting no change gives 0.44. That supports a large change's direction, and not its size. The other quantities are unchecked. Measured with Gd alone, in other stacks: about −0.35 V from a cap of unknown dose, though +0.11 V without the gate's silicon overlayer (Caraveo-Frescas et al., Applied Physics Letters, 2012). No measured shift was compared for Tm.", "limits": "There is no silicon channel, gate metal or fixed charge, and the layer was put at the interface by hand. The potentials have no explicit long-range electrostatics. PET-MAD's energies favour large dipoles more than r²SCAN's do, so it probably exaggerates differences between layers. The slab's free faces can set its gap. The melt's height is fixed by an assumed volume for each oxide, which the added thickness mostly repeats.", "note": "This is one small glass. Its step scatters from glass to glass by 0.6 to 1.2 V, depending on the layer, so only the mean of many is a prediction. A state's shares are of its weight inside VASP's PAW spheres, and another division would give other shares.", "caution": "Some of these results are doubtful; see the notes after them.", "zero_of_the_shifts": "The blank only adds HfO₂ to HfO₂, which should shift nothing, yet its vacuum step lies 0.26 ± 0.05 V from that of the stack with no layer, for an unknown cause. So the zero of these shifts is unsure by about that much, and those from the blank were mostly more negative than the measured ones.", "threshold_shift_of_all_cells_V": {"mean": -0.281, "standard_error": 0.082, "cells": 128, "mean_from_the_stack_with_no_layer": -0.016}, "r2SCAN": {"vacuum_step_hafnia_less_silica_eV": 0.586, "slab_gap_eV": 2.829, "highest_filled_state_shares": {"O": 0.95, "Si": 0.0, "Hf": 0.05, "Tm": 0.0, "Gd": 0.0}, "lowest_empty_state_shares": {"O": 0.62, "Si": 0.36, "Hf": 0.0, "Tm": 0.0, "Gd": 0.03}, "threshold_shift_V": -2.145, "largest_force_left_eV_per_angstrom": 0.882, "dopants": {"Gd": {"effective_coordination_number": 4.92, "oxygen_bond_angstrom": 2.246, "share_of_its_oxygens_on_Si": 0.5, "share_of_its_oxygens_on_Hf": 0.55}, "Tm": {"effective_coordination_number": 4.61, "oxygen_bond_angstrom": 2.175, "share_of_its_oxygens_on_Si": 0.4, "share_of_its_oxygens_on_Hf": 0.53}}, "Si_O_Si_bridges": 40, "oxygens_on_one_Si": 14, "O_O_bonds": 0}, "structure_from_the_learned_potentials": {"cell_angstrom": [10.5, 10.5, 29.0], "elements": "O O Si O O O O Si Si O O Si O O O Si O O Si Si Si O O Si O O O Si O O Si Si O O O O O Si Si O O O Si Si O O Si O O Si O O O O O O O O O Si O Si Si O O O O Si Si O O Si O Hf O Hf O Hf Hf O O Hf Hf O O O O Hf O O O O O O O Hf O Hf O Hf O Hf O O Hf O O Hf O O O Hf O Hf O O O O O Hf O O O Hf O O O O Hf Hf O Hf Hf Hf O O O Hf O O O O O Hf O O O O O O Tm O O Tm Gd Gd O O Gd O Gd Tm O Tm", "tags": "01110100010100111001001000001100110001001010111011101010000110101111011111221112112122221122211211111212211122222222111112111212122112122221122211111111111111111111", "positions_angstrom": [[2.293, 9.936, 7.085], [7.574, 10.116, 10.007], [7.406, 8.672, 10.701], [4.197, 1.305, 15.482], [10.026, 10.475, 7.29], [7.952, 8.909, 12.199], [7.614, 9.796, 5.981], [3.198, 8.731, 6.491], [0.568, 2.601, 8.558], [1.038, 2.196, 14.021], [9.346, 1.275, 5.193], [3.205, 9.458, 13.274], [1.461, 1.271, 8.566], [9.196, 4.045, 5.325], [6.146, 5.107, 10.536], [6.487, 6.378, 9.7], [9.556, 8.942, 14.271], [6.15, 9.936, 8.137], [1.002, 10.329, 7.984], [9.345, 9.569, 12.825], [3.392, 6.002, 7.367], [3.493, 7.612, 7.643], [0.299, 6.019, 14.514], [0.441, 7.893, 5.69], [5.853, 1.203, 6.175], [0.282, 7.858, 7.332], [1.754, 5.787, 7.433], [6.083, 5.442, 6.632], [8.189, 7.13, 10.108], [5.356, 0.842, 10.668], [0.398, 6.431, 8.142], [9.341, 2.633, 6.114], [9.011, 4.669, 10.228], [3.611, 3.545, 10.795], [2.081, 8.043, 5.418], [0.166, 2.857, 7.016], [4.703, 9.292, 6.009], [3.02, 4.001, 9.472], [6.062, 10.117, 6.52], [10.09, 9.16, 5.109], [4.601, 2.128, 18.205], [6.029, 2.026, 8.636], [5.241, 1.05, 14.245], [9.2, 10.286, 5.885], [1.059, 9.543, 9.452], [1.486, 3.807, 9.16], [1.255, 9.849, 11.051], [9.614, 5.577, 7.547], [10.277, 3.048, 11.898], [0.292, 1.702, 12.649], [9.758, 2.375, 9.442], [6.267, 6.156, 8.075], [4.536, 10.416, 13.313], [4.55, 5.86, 6.166], [2.635, 9.322, 11.724], [10.116, 6.56, 5.178], [7.469, 5.895, 5.859], [5.995, 3.833, 6.636], [8.076, 2.392, 7.094], [6.242, 0.49, 9.412], [5.143, 2.629, 13.596], [9.087, 5.544, 5.97], [9.127, 3.125, 10.743], [3.85, 4.76, 8.336], [1.172, 0.915, 11.524], [9.512, 0.707, 12.989], [6.02, 7.872, 10.284], [9.448, 6.129, 10.674], [6.465, 2.39, 7.118], [7.746, 2.552, 11.212], [0.264, 6.536, 9.752], [9.306, 5.67, 13.84], [6.246, 8.441, 16.276], [8.092, 0.712, 19.699], [4.624, 0.495, 21.881], [8.116, 1.757, 23.46], [8.061, 7.352, 18.062], [2.888, 3.242, 18.522], [4.578, 3.58, 15.444], [6.362, 2.908, 23.889], [2.58, 7.82, 16.412], [4.636, 0.736, 19.764], [9.862, 4.342, 22.358], [9.82, 9.855, 20.23], [4.623, 5.745, 21.876], [9.869, 0.466, 23.834], [1.112, 0.5, 21.877], [4.618, 7.004, 23.458], [2.868, 1.889, 20.058], [6.339, 4.608, 20.139], [9.871, 8.158, 23.887], [8.119, 8.473, 22.074], [4.62, 8.472, 22.069], [6.426, 9.851, 20.183], [2.646, 3.375, 16.139], [4.616, 1.757, 23.46], [8.008, 2.075, 17.994], [9.762, 8.666, 18.469], [9.175, 4.078, 14.188], [4.615, 5.961, 19.66], [6.403, 1.886, 19.973], [1.113, 1.757, 23.459], [10.055, 7.046, 19.645], [1.113, 3.224, 22.068], [1.115, 7.008, 23.454], [9.926, 1.827, 19.743], [1.056, 4.473, 18.228], [8.094, 6.006, 19.69], [6.372, 0.466, 23.832], [4.616, 3.219, 22.066], [2.865, 5.715, 23.82], [9.868, 9.594, 22.361], [8.111, 5.75, 21.877], [2.864, 4.338, 22.355], [8.113, 3.223, 22.07], [1.107, 5.748, 21.874], [4.709, 9.911, 18.256], [2.872, 4.512, 20.209], [4.742, 7.242, 18.045], [9.746, 3.315, 18.421], [6.36, 7.118, 19.939], [2.866, 8.155, 23.886], [2.712, 6.95, 19.718], [6.326, 3.309, 18.479], [9.827, 4.564, 20.231], [6.366, 5.715, 23.833], [8.066, 6.42, 14.484], [6.366, 8.156, 23.891], [1.195, 0.648, 19.722], [6.371, 9.59, 22.363], [8.124, 0.499, 21.879], [1.112, 5.738, 19.823], [6.316, 8.568, 18.393], [6.364, 4.342, 22.36], [8.125, 9.87, 18.154], [9.863, 2.909, 23.887], [2.866, 0.466, 23.828], [8.117, 7.005, 23.462], [2.865, 2.906, 23.885], [10.03, 2.895, 16.444], [1.026, 9.722, 18.253], [1.118, 8.474, 22.064], [9.862, 5.716, 23.83], [2.869, 9.59, 22.36], [10.207, 8.097, 16.613], [4.546, 4.584, 18.16], [3.488, 8.003, 13.87], [2.874, 9.891, 20.245], [8.133, 4.585, 18.268], [1.993, 10.018, 14.278], [1.098, 8.034, 14.987], [4.482, 5.385, 14.949], [10.492, 9.082, 11.761], [4.494, 7.322, 15.652], [8.056, 2.469, 15.483], [5.684, 2.932, 11.361], [1.557, 1.738, 17.948], [9.56, 6.176, 12.26], [2.954, 8.603, 18.378], [6.784, 0.887, 14.638], [2.081, 1.157, 15.839], [0.739, 4.02, 15.205], [6.343, 3.437, 16.334], [8.219, 8.01, 15.744]]}, "structure_after_r2SCAN": {"cell_angstrom": [10.5, 10.5, 29.0], "elements": "O O Si O O O O Si Si O O Si O O O Si O O Si Si Si O O Si O O O Si O O Si Si O O O O O Si Si O O O Si Si O O Si O O Si O O O O O O O O O Si O Si Si O O O O Si Si O O Si O Hf O Hf O Hf Hf O O Hf Hf O O O O Hf O O O O O O O Hf O Hf O Hf O Hf O O Hf O O Hf O O O Hf O Hf O O O O O Hf O O O Hf O O O O Hf Hf O Hf Hf Hf O O O Hf O O O O O Hf O O O O O O Tm O O Tm Gd Gd O O Gd O Gd Tm O Tm", "tags": "01110100010100111001001000001100110001001010111011101010000110101111011111221112112122221122211211111212211122222222111112111212122112122221122211111111111111111111", "positions_angstrom": [[2.293, 9.936, 7.085], [7.537, 10.08, 10.033], [7.346, 8.613, 10.677], [4.045, 0.731, 15.129], [10.026, 10.475, 7.29], [7.895, 8.798, 12.184], [7.614, 9.796, 5.981], [3.198, 8.731, 6.491], [0.568, 2.601, 8.558], [0.938, 1.917, 13.874], [9.346, 1.275, 5.193], [3.206, 8.833, 13.02], [1.461, 1.271, 8.566], [9.196, 4.045, 5.325], [6.077, 5.074, 10.555], [6.441, 6.332, 9.712], [9.612, 9.013, 14.182], [6.15, 9.936, 8.137], [1.002, 10.329, 7.984], [9.308, 9.483, 12.698], [3.392, 6.002, 7.367], [3.493, 7.612, 7.643], [0.157, 5.473, 14.354], [0.441, 7.893, 5.69], [5.853, 1.203, 6.175], [0.282, 7.858, 7.332], [1.754, 5.787, 7.433], [6.083, 5.442, 6.632], [8.135, 7.072, 10.081], [5.297, 0.802, 10.652], [0.398, 6.431, 8.142], [9.341, 2.633, 6.114], [8.939, 4.601, 10.092], [3.573, 3.41, 10.776], [2.081, 8.043, 5.418], [0.166, 2.857, 7.016], [4.703, 9.292, 6.009], [3.031, 3.977, 9.474], [6.062, 10.117, 6.52], [10.09, 9.16, 5.109], [4.426, 1.256, 17.855], [6.029, 2.026, 8.636], [5.233, 0.339, 14.071], [9.2, 10.286, 5.885], [1.02, 9.462, 9.366], [1.495, 3.804, 9.139], [1.222, 9.662, 10.966], [9.614, 5.577, 7.547], [10.25, 2.947, 11.752], [0.223, 1.58, 12.474], [9.721, 2.314, 9.362], [6.267, 6.156, 8.075], [4.574, 9.73, 13.092], [4.55, 5.86, 6.166], [2.572, 8.966, 11.498], [10.116, 6.56, 5.178], [7.469, 5.895, 5.859], [5.995, 3.833, 6.636], [8.076, 2.392, 7.094], [6.229, 0.489, 9.418], [5.444, 1.902, 13.523], [9.087, 5.544, 5.97], [9.054, 3.068, 10.64], [3.85, 4.76, 8.336], [1.154, 0.72, 11.453], [9.36, 0.644, 12.751], [5.962, 7.834, 10.259], [9.394, 6.04, 10.604], [6.465, 2.39, 7.118], [7.683, 2.486, 11.126], [0.228, 6.497, 9.74], [9.129, 5.361, 13.7], [5.976, 7.621, 15.953], [7.896, -0.232, 19.332], [4.422, -0.469, 21.47], [7.914, 0.792, 23.049], [7.844, 6.489, 17.878], [2.723, 2.336, 18.175], [4.462, 2.844, 15.43], [6.16, 1.944, 23.478], [2.373, 6.924, 15.94], [4.434, -0.2, 19.384], [9.66, 3.378, 21.947], [9.584, 8.898, 19.816], [4.421, 4.78, 21.465], [9.666, -0.498, 23.424], [0.91, -0.464, 21.466], [4.416, 6.04, 23.046], [2.667, 0.916, 19.627], [6.117, 3.66, 19.755], [9.669, 7.193, 23.476], [7.917, 7.508, 21.663], [4.418, 7.507, 21.658], [6.243, 8.883, 19.782], [2.486, 2.633, 15.985], [4.414, 0.792, 23.049], [7.895, 1.163, 17.762], [9.493, 7.76, 18.071], [8.794, 3.791, 13.96], [4.418, 5.034, 19.244], [6.201, 0.907, 19.614], [0.911, 0.793, 23.048], [9.902, 6.133, 19.215], [0.91, 2.26, 21.657], [0.913, 6.043, 23.043], [9.714, 0.876, 19.478], [0.775, 3.773, 17.72], [7.894, 5.085, 19.335], [6.17, -0.498, 23.421], [4.413, 2.254, 21.654], [2.663, 4.751, 23.409], [9.666, 8.63, 21.95], [7.909, 4.786, 21.466], [2.662, 3.373, 21.944], [7.911, 2.259, 21.659], [0.905, 4.784, 21.463], [4.482, 8.992, 17.897], [2.672, 3.579, 19.788], [4.532, 6.306, 17.632], [9.608, 2.329, 18.088], [6.093, 6.147, 19.579], [2.664, 7.19, 23.475], [2.538, 6.01, 19.307], [6.24, 2.363, 18.166], [9.716, 3.6, 19.838], [6.164, 4.751, 23.422], [8.009, 6.351, 14.196], [6.164, 7.192, 23.48], [0.964, -0.258, 19.36], [6.169, 8.626, 21.952], [7.922, -0.465, 21.468], [0.904, 4.852, 19.425], [6.082, 7.616, 18.039], [6.162, 3.377, 21.949], [7.883, 8.988, 17.676], [9.661, 1.944, 23.476], [2.664, -0.499, 23.417], [7.915, 6.04, 23.05], [2.662, 1.942, 23.474], [9.806, 2.11, 16.037], [0.796, 8.903, 17.833], [0.916, 7.51, 21.652], [9.66, 4.752, 23.419], [2.667, 8.626, 21.95], [9.811, 7.487, 16.171], [4.386, 3.682, 17.66], [3.485, 7.328, 13.445], [2.644, 8.948, 19.856], [7.986, 3.668, 17.956], [2.017, 9.367, 14.052], [0.845, 7.492, 14.744], [4.467, 4.462, 14.414], [10.404, 8.947, 11.624], [4.335, 6.415, 15.225], [7.922, 1.911, 14.889], [5.622, 2.851, 11.49], [1.136, 1.066, 17.685], [9.56, 5.973, 12.17], [2.701, 7.69, 17.944], [6.731, -0.059, 14.521], [1.752, 0.546, 15.478], [0.591, 3.607, 15.363], [6.298, 2.598, 16.102], [7.866, 8.128, 15.315]]}, "notes_on_the_results": {"known_limit": "Where our DFT code holds a lanthanide's 4f shell in the core, it uses pslibrary's PAW files with an added f projector. That projector was set by agreement with VASP, so a repeat in VASP isn't wholly independent. "}, "run_times": ["melt and quench of 2 cells with the learned potential PET-MAD, 64 runs (164 atoms): 3,252 to 5,712 s each on 4 vCPUs (AMD EPYC, Intel Xeon).", "r²SCAN relaxation in VASP, 128 runs (164 atoms): 1,380 to 11,804 s each on 16 vCPUs (AMD EPYC, Intel Xeon).", "HSE06 single point in VASP, 4 runs (164 atoms): 1,364 to 2,276 s each on 16 vCPUs (AMD EPYC)."]}